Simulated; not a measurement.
{"formula": "CrN", "space_group": "Fm-3m", "property": "a structure, formation energy and energy above competing phases from up to four learned potentials", "method": {"name": "a look by learned potentials, starting from the crystal as relaxed in r²SCAN", "program": "UPET 0.3.1; MACE 0.3.16; ASE 3.30", "run_in": "the learned potential PET-OMATPES", "as_run": ["Learned potentials relaxed the crystal again, with its symmetry kept, so the structure and all values here come from their relaxations and not from DFT's. They give no moments and no gap. This is PET-OMATPES's structure."], "in_general": "Up to four learned potentials, and not DFT, relax the crystal, its elements and its likeliest competing phases: PET-MAD 1.6 and PET-OMATPES, which learned r²SCAN, and PET-OMat and MACE-MPA-0, which learned PBE. The first that suits it gives the values. None has dispersion or tells magnetic orders apart. For nine in ten dense, nonmagnetic crystals, volume was within 1% of r²SCAN's, and energy above competing phases within 25 meV per atom. ASE relaxes each structure, and our own scripts compare their energies. A gas is taken as a solid, with a fixed correction to r²SCAN's gas in the potentials that learned that functional.", "caveats": ["In our tests against r²SCAN, PET-OMATPES's formation energies were typically 0.2 eV too low for each Cr (with a scatter of 0.15)."]}, "notes": ["potential | learned from | space group | volume (Å³ per atom) | formation energy (eV per atom) | height above the lowest mixture (meV per atom) | height above the formula's lowest other listed structure (meV per atom)", "In our tests against r²SCAN, PET-OMATPES's formation energies were typically 0.2 eV too low for each Cr (with a scatter of 0.15).", "Fixed settings of the potentials' relaxations of a crystal and its competing phases, unless a run says otherwise: BFGS moves the atoms and the cell together, in steps of up to 0.15 Å, until the forces are under 0.003 eV/Å or ten energies in a row lie within 0.04 meV per atom. It stops after 300 steps, or fewer in a cell of over 20 atoms, and has then settled only if its energy moved by under 2 meV per atom in the last fifth of those steps."], "structure": {"cell": {"a": 4.142}, "sites": [["Cr", "4a", 0, 0, 0], ["N", "4b", 0.5, 0.5, 0.5]], "relaxed_in": "r²SCAN", "starting_structure": "a measured one from the Crystallography Open Database"}, "values": {"volume_in_a_learned_potential_at_its_own_relaxed_structure_in_Å³_per_atom": 9.17, "formation_energy_in_a_learned_potential_at_its_own_relaxed_structures_in_eV_per_atom": -0.838, "energy_above_competing_phases_in_a_learned_potential_at_its_own_relaxed_structures_in_meV_per_atom": -194}, "notes_on_the_results": {"notes": ["Learned potentials relaxed the crystal again, with its symmetry kept, so the structure and all values here come from their relaxations and not from DFT's. They give no moments and no gap. This is PET-OMATPES's structure.", "Relaxed CrN: space group Fm-3m, 2 atoms in the primitive cell, 9.17 Å³ per atom, 5.98 g/cm³", "{\"group\": \"Fm-3m\", \"cell\": {\"a\": 4.186}, \"sites\": [[\"Cr\", \"4a\", 0, 0, 0], [\"N\", \"4b\", 0.5, 0.5, 0.5]]}", "Neighbours: Cr has 6 N at 2.09 Å and 12 Cr at 2.96 Å [CrN₆ octahedron]. N has 6 Cr at 2.09 Å.", "PET-OMATPES | r²SCAN | Fm-3m | 9.17 | −0.838 | −194 | −70", "PET-OMat | PBE | Fm-3m | 8.80 | −0.385 | −4 | 143", "MACE-MPA-0 | PBE | Fm-3m | 8.66 | −0.329 | 22 | 112", "Each potential's energies are on its own scale. It relaxed the elements too, and the listed phases that were likeliest to compete: 5 compounds of other formulas and one other structure of this formula. In PET-OMATPES the energy above these competing phases is −194 meV per atom, which is the height above the mixture.", "PET-MAD is left out, since it learned from calculations without spin. Given the above, the following numbers count as no result, and can be far off. PET-MAD gave a volume of 8.16 Å³ per atom, a formation energy of −0.340 eV per atom, a height of 116 meV per atom above the lowest mixture and a height of 311 meV per atom above the formula's lowest other listed structure.", "In PET-OMATPES, the lowest mixture is 58% Cr₃N₄ (from the Materials Project, space group Fd-3m) and 42% Cr₃N₂ (from the Materials Project, space group I4/mmm), by atoms. In PET-OMat and PET-MAD, it is 62% Cr₃N₄ (from the Materials Project, space group P6_3/m) and 38% Cr₈N₅ (from our own calculations, space group C2/m), by atoms. In MACE-MPA-0, it is 58% Cr₃N₄ (from the Materials Project, space group P6_3/m) and 42% Cr₃N₂ (from the Materials Project, space group R-3c), by atoms. In PET-OMATPES, the formula's lowest other listed structure is CrN (structure by analogy, space group P6_3/mmc). In PET-OMat, MACE-MPA-0 and PET-MAD, it is CrN (structure by analogy, space group P6_3mc, relaxed from P6_3/mmc).", "Relaxing the crystal took 3 steps in PET-OMATPES (from PET-OMat's result), 3 steps in PET-OMat and 3 steps in MACE-MPA-0."]}, "run_times": {"this_calculation": ["The learned potentials MACE-MPA-0, PET-MAD, PET-OMat and PET-OMATPES, relaxation in each, 11 runs: from 16 s (2 atoms) to 44 s (16 atoms) on 4 vCPUs, summing to 4.8 min."]}}